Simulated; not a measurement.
{"formula": "NdPt2Ge2", "space_group": "I4/mmm", "property": "orbital make-up of the electronic states", "method": {"name": "r²SCAN, with Löwdin's projections of the states", "program": "our DFT code", "known_error": "In our tests on 61 crystals, our DFT code and VASP agreed within 0.05 eV on a centre and 1 point on a share nine times in ten, but another choice of orbitals often changes a share by 10 to 60% of itself, and typically moves a centre by 0.1 eV, or by 0.3 for an early metal's d and 0.7 for a metal's p."}, "notes": ["Our DFT code projects the states on free atoms' orbitals, made orthogonal by Löwdin's method, and our own script averages over energy, so counts and shares are approximate.", "A shell's centre is the mean energy of the middle 80% of its filled states, over all its element's atoms, and its marks are the means around their 10% and 90% points. Its count includes its share of the bonds, so a formally empty shell has one too.", "Energies are from the Fermi level, and states are counted down to −12 eV, or −17 for Nd 5d, Ge 4s and Ge 4p. A shell may have gaps between its marks, so its centre is a mean and needn't be a level. Weight in a distant band can pull a mark far out, and the centre too.", "Densities of states are of both spins, and are converged to about 5%, except beside narrow peaks and in dips. Those at the Fermi level are averaged over about 0.1 eV, so beside a steep edge they take in its tail.", "The rest of the states lies in shells that aren't named, such as most elements' outer s, or in no orbital, as between the atoms. Most metals' empty p shells aren't projected on, so their neighbours' counts and shares take in part of that weight.", "The d shell of Nd is wide enough to take in part of the neighbours' states, so its weight in the filled states and at the Fermi level can be too high.", "These states are calculated without spin–orbit coupling, which would split Pt 5d.", "The remaining notes are on the crystal's structure and ground state.", "A real form can lie above another if it is made at high pressure or temperature. DFT can also misrank two forms, as r²SCAN puts rutile above anatase, and hcp Co above bcc.", "Nd is calculated as trivalent, with its 4f electrons held in the core, so their moment and levels are left out. Its PAW file is pslibrary's, regenerated with an added f projector that was set by agreement with VASP.", "The ground state's values with spin–orbit coupling are our DFT code's without it, plus the changes that VASP finds in r²SCAN, since our DFT code can't add it with our PAW files that hold 4f electrons in the core."], "values": {"filled_shells": {"Nd 5d": {"electrons_per_atom": 2.1, "centre_eV": -2.72, "lower_mark_eV": -8.0, "upper_mark_eV": -0.3}, "Pt 5d": {"electrons_per_atom": 9.0, "centre_eV": -3.75, "lower_mark_eV": -5.7, "upper_mark_eV": -1.5}, "Ge 4s": {"electrons_per_atom": 1.4, "centre_eV": -9.62, "lower_mark_eV": -11.3, "upper_mark_eV": -3.3}, "Ge 4p": {"electrons_per_atom": 2.9, "centre_eV": -4.07, "lower_mark_eV": -7.1, "upper_mark_eV": -0.8}}, "states_at_the_fermi_level_per_eV_per_atom": 0.5, "mean_states_per_eV_per_atom_in_ranges_from_the_fermi_level": {"−1.5 to 0 eV": 0.55, "−0.3 to 0 eV": 0.59, "0 to 0.3 eV": 0.44, "0 to 1.5 eV": 0.33}, "shares_at_the_fermi_level_percent": {"Pt 5d": 36, "Nd 5d": 27, "Ge 4p": 25, "Ge 4s": 5, "the rest": 7}, "states_at_the_fermi_level_per_eV_per_atom_of_its_element": {"Nd 5d": 0.67, "Pt 5d": 0.45, "Ge 4s": 0.06, "Ge 4p": 0.32}}, "structure": {"cell": {"a": 4.369, "c": 10.006}, "sites": [["Nd", "2a", 0, 0, 0], ["Pt", "4d", 0, 0.5, 0.25], ["Ge", "4e", 0, 0, 0.375]], "relaxed_in": "r²SCAN", "starting_structure": "a calculated one from the Materials Project"}, "ground_state": {"method": "r²SCAN", "program": "our DFT code", "energy_above_hull_meV_per_atom": 101, "magnetic_order_without_4f_moments": "none"}, "notes_on_the_results": {"notes": ["Within 1.5 eV of the Fermi level the density of states, per eV and atom and averaged over about 0.1 eV, is highest (0.89) at −0.60 eV. It stays above half of that from −0.83 to +0.13 eV. Within 1.5 eV of the Fermi level it is lowest (0.18) at the upper end of that range.", "The remaining notes are on the crystal's structure and ground state.", "The crystal lies 101 meV per atom above another structure of this formula, one built by analogy with a form of LaPt₂Ge₂, in space group P2_1/c."]}, "run_times": {"this_property": ["Our DFT code, r²SCAN single point with density of states (5 atoms, 9×9×9 k-mesh, 16×16×16 k-mesh for the density of states): 35 s on 4 vCPUs (AMD EPYC)."]}}